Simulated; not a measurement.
{"formula": "Cs2KSmCl6", "space_group": "Fm-3m", "property": "lattice thermal conductivity", "of": {"temperature_K": 300}, "method": {"name": "harmonic phonons by finite displacements in r²SCAN+rVV10", "program": "Our DFT code for the forces and phonopy 4.13 for the interpolation, with our own scripts for the force constants and sums", "known_error": "In our tests of r²SCAN, 11 of 136 crystals with a measured structure had an imaginary mode, and in 7 crystals whose lowest mode was at 20i to 73i cm⁻¹, VASP's lay within 9 cm⁻¹ of it."}, "notes": ["Our tests of these vibrations against measurement had no crystal with a partly filled 4f shell in the core.", "The remaining notes are on the crystal's structure and ground state.", "A real form can lie above another if it is made at high pressure or temperature. DFT can also misrank two forms, as r²SCAN puts rutile above anatase, and hcp Co above bcc.", "Sm is calculated as trivalent, with its 4f electrons held in the core, so their moment and levels are left out. Its PAW file is pslibrary's, regenerated with an added f projector that was set by agreement with VASP.", "Sm's empty 4f level may really lie below the conduction band, and narrow the gap.", "The gap in r²SCAN+rVV10 is usually too narrow, unless a real 4f level lies inside it."], "caution": "Some of these results are doubtful; see the notes after them.", "structure": {"cell": {"a": 11.189}, "sites": [["Cs", "8c", 0.25, 0.25, 0.25], ["K", "4a", 0, 0, 0], ["Sm", "4b", 0.5, 0.5, 0.5], ["Cl", "24e", 0.2613, 0, 0]], "relaxed_in": "r²SCAN+rVV10", "starting_structure": "a calculated one from the Materials Project"}, "values": {"conductivity_W_per_m_K": null}, "ground_state": {"method": "r²SCAN+rVV10", "program": "our DFT code", "energy_above_hull_meV_per_atom": 24, "magnetic_order_without_4f_moments": "none"}, "notes_on_the_results": {"notes": ["No conductivity was calculated, since the Boltzmann equation needs every phonon to be real.", "There are imaginary modes at 6 of the 6 wavevectors that were calculated. The lowest calculated mode is 47i cm⁻¹ at Γ. It has 100% of its kinetic energy on Cl. Cl moves furthest. So the crystal would distort at 0 K, unless zero-point motion prevents it. Heat can make such a structure stable, which harmonic phonons can't show.", "The remaining notes are on the crystal's structure and ground state.", "Another structure of this formula, one from Alexandria in space group P2_1/c, lies 15 meV per atom below the crystal."]}, "run_times": {"this_property": ["Our DFT code, r²SCAN+rVV10 single point, 5 runs (10 atoms, 32 k-points): 11 to 23 s each on 4 vCPUs, summing to 87 s.", "Our DFT code, r²SCAN+rVV10 single point, 20 runs: from 10 s (20 atoms, 16 k-points) to 25 s (40 atoms, 8 k-points) on 16 vCPUs, summing to 5.6 min.", "Our DFT code, r²SCAN DFPT permittivity and Born charges with their ground state (10 atoms, 3×3×3 k-mesh, 4×4×4 k-mesh for the field's response in a reduced basis, 8×8×8 k-mesh for the sum of the electric susceptibility): 2.3 min on 4 vCPUs (AMD EPYC).", "phonopy, phonon spectrum and thermal properties from given force constants (10 atoms): 2 s on 4 vCPUs (Intel Xeon).", "phonopy, phonon density of states from given force constants (10 atoms): 2 s on 4 vCPUs (Intel Xeon).", "Together these used 1.8 vCPU-hours."]}}